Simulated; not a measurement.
{"formula": "ThGeO4", "space_group": "I4_1/amd", "property": "band gap", "method": {"name": "HSE06, without phonons or spin–orbit coupling, but for the values that name the coupling", "program": "dft"}, "notes": ["The change that spin–orbit coupling makes to the gap is from HSE06 made self-consistent with it.", "Coordinates of k are in the reciprocal axes of the conventional cell."], "values": {"band_gap_eV": 5.82, "gap_type": "indirect", "valence_top_at": "zone-boundary point k = (1, 0, 0)", "conduction_bottom_at": "Γ", "least_direct_gap_eV": 6.0, "least_direct_gap_at": "Γ", "band_gap_with_spin_orbit_eV": 5.73, "least_direct_gap_with_spin_orbit_eV": 5.77}, "structure": {"origin_choice": 2, "cell": {"a": 7.258, "c": 6.556}, "sites": [["Th", "4a", 0, 0.75, 0.125], ["Ge", "4b", 0, 0.25, 0.375], ["O", "16h", 0, 0.0682, 0.1981]], "relaxed_in": "r²SCAN", "starting_structure": "a measured one from the Crystallography Open Database"}, "ground_state": {"method": "r²SCAN", "program": "dft", "energy_above_hull_meV_per_atom": 0, "band_gap_eV": 4.71, "band_gap_with_spin_orbit_eV": 4.64, "magnetic_order": "none"}, "notes_on_the_results": {"on_the_method": {"known_error": "In our tests on crystals other than halides to which it gave 4 to 6 eV, HSE06 missed 14 measured band gaps by 0.4 eV on average, nearly always too narrow, and 28 edges of absorption by as much, either way."}}, "run_times": {"this_property": ["HSE06 single point with band energies, 2 runs (12 atoms, 3×3×3 k-mesh): 7 s (bands at 1 k-point) and 10 s (bands at 4 k-points) on 16 vCPUs (AMD EPYC).", "HSE06+SOC single point with band energies (12 atoms, 3×3×3 k-mesh, bands at 1 k-point): 66 s on 16 vCPUs (AMD EPYC).", "Together these used 22 vCPU-minutes."]}}